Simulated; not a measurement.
{"material": "amorphous Co₇₇Ta₁₆B₇", "nominal_atomic_percent": {"B": 7.0, "Co": 77.0, "Ta": 16.0}, "how_its_cells_were_made": "The learned potential PET-OMat-S 1.0 cooled 4 melts of about 100 atoms (starting temperature 3800 to 4200 K) at 110 to 120 K/ps, with its pressure corrected to DFT's, to 45% of their starting temperature, and then to 300 K in a few ps. VASP, in r²SCAN at one k-point, with collinear spin from a ferromagnetic start, then relaxed each glass's atoms and volume at 0 K. So fast a quench leaves more disorder than a real glass has, and the composition may really crystallise or unmix.", "cell": "Number 1 of 4. One cell's values scatter about the glass's.", "atoms_in_the_cell": {"B": 7, "Co": 77, "Ta": 16}, "structure": {"method": "A learned potential's quench, relaxed in r²SCAN by VASP.", "cubic_cell_side_angstrom": 10.5, "positions_angstrom": {"B": [[8.63, 6.95, 3.11], [8.95, 7.33, 8.02], [2.11, 10.19, 3.72], [10.45, 7.12, 0.19], [3.59, 0.17, 9.74], [5.56, 5.86, 8.36], [1.19, 5.26, 3.22]], "Co": [[4.41, 0.03, 2.9], [2.09, 10.32, 0.53], [4.72, 6.16, 3.76], [1.72, 4.56, 6.55], [2.51, 6.35, 4.38], [3.89, 4.62, 5.36], [8.48, 10.34, 3.48], [6.19, 2.63, 5.54], [5.16, 0.82, 0.43], [0.9, 1.36, 9.12], [0.66, 3.45, 10.38], [7.28, 9.92, 10.28], [1.84, 7.81, 0.33], [4.96, 5.34, 1.54], [8.42, 6.05, 5.08], [8.6, 7.73, 10.01], [0.32, 1.49, 0.95], [0.28, 6.33, 4.84], [3.17, 4.24, 3.08], [9.69, 5.68, 9.44], [5.62, 8.91, 6.36], [7.86, 3.79, 3.88], [1.29, 2.13, 6.74], [0.29, 10.14, 2.61], [10.02, 5.79, 7.03], [9.11, 3.19, 1.38], [1.28, 8.81, 4.81], [3.25, 9.37, 6.75], [8.65, 0.58, 1.29], [4.26, 9.18, 0.5], [6.78, 5.78, 10.14], [4.78, 0.7, 6.45], [6.97, 5.84, 2.96], [8.29, 3.99, 9.93], [2.83, 4.24, 0.7], [8.65, 8.61, 1.82], [4.38, 2.04, 4.2], [7.69, 5.66, 7.87], [4.77, 7.85, 2.26], [9.08, 1.31, 9.52], [0.35, 0.79, 4.82], [2.47, 3.31, 8.6], [0.56, 5.4, 1.11], [7.01, 2.03, 10.45], [3.72, 5.2, 7.73], [6.44, 9.79, 2.04], [8.28, 1.72, 5.14], [2.91, 0.88, 8.01], [7.75, 8.07, 6.28], [0.84, 3.46, 2.45], [4.27, 7.47, 7.7], [8.67, 6.05, 1.17], [3.71, 2.75, 6.66], [4.65, 2.79, 1.71], [2.58, 8.92, 8.96], [9.44, 1.44, 7.12], [8.09, 3.99, 6.29], [5.05, 1.81, 8.58], [2.68, 0.67, 5.32], [3.02, 1.99, 10.4], [5.72, 4.03, 7.27], [10.08, 8.05, 6.43], [6.63, 7.64, 0.96], [9.0, 10.08, 5.79], [2.14, 2.94, 4.7], [6.76, 8.01, 3.92], [9.6, 5.13, 3.06], [2.84, 6.37, 1.93], [0.33, 7.73, 8.71], [9.69, 1.91, 3.16], [5.57, 3.98, 3.59], [9.34, 8.38, 4.27], [7.44, 2.8, 8.17], [2.55, 8.89, 2.35], [4.91, 9.79, 8.56], [8.93, 9.42, 8.22], [6.93, 4.08, 1.39]], "Ta": [[3.93, 8.52, 4.54], [6.84, 1.82, 2.61], [6.61, 7.99, 8.6], [10.32, 9.58, 10.41], [7.07, 0.39, 7.64], [10.27, 3.66, 5.06], [6.33, 10.48, 4.68], [4.25, 6.85, 10.13], [0.45, 7.51, 2.53], [5.89, 6.26, 5.98], [1.7, 5.7, 9.27], [2.41, 1.56, 2.44], [1.97, 7.17, 6.75], [0.78, 10.02, 7.24], [5.07, 3.93, 9.81], [10.18, 3.56, 8.11]]}}, "density": {"method": "The volume that VASP's r²SCAN gave after the learned potential's quench.", "known_error": "Against 31 measured amorphous metals it was 3% high on average, and its root-mean-square error in a change was 9%.", "g_per_cm3": 10.8}}